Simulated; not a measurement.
{"formula": "LaY3Al4", "space_group": "P4/mmm", "property": "plasma frequency and Fermi velocity", "method": {"name": "r²SCAN", "program": "The DFT code and BoltzTraP2 26.3.1", "known_error": "In our tests on 28 metals, its plasma frequencies missed the measured ones by 13% in the median and were mostly too high, most of all in the magnets Fe and FeSn, at 1.7 and 2.6 times the measured."}, "notes": ["BoltzTraP2 interpolated the bands from 11988 irreducible k-points. The sums over the Fermi surface are at 300 K, without spin–orbit coupling. The plasma frequency is Drude's, unscreened. All electrons are taken to have one mean free path λ, which isn't calculated. Correlations that make electrons heavier are left out."], "values": {"plasma_frequency_eV": 3.45, "rms_fermi_velocity_1e5_m_per_s": 5.69, "resistivity_times_mean_free_path_1e-16_ohm_m2": 25.8, "lowest_plasma_frequency_eV": 3.4, "highest_plasma_frequency_eV": 3.47, "resistivity_times_mean_free_path_along_best_axis_1e-16_ohm_m2": 25.6, "resistivity_times_mean_free_path_along_worst_axis_1e-16_ohm_m2": 25.8}, "structure": {"cell": {"a": 5.172, "c": 7.319}, "sites": [["La", "1a", 0, 0, 0], ["Y", "1b", 0, 0, 0.5], ["Y", "1c", 0.5, 0.5, 0], ["Y", "1d", 0.5, 0.5, 0.5], ["Al", "4i", 0, 0.5, 0.2628]], "relaxed_in": "r²SCAN", "starting_structure": "a calculated one from the Alexandria database"}, "ground_state": {"method": "r²SCAN", "program": "dft", "energy_above_hull_meV_per_atom": 63, "magnetic_order": "none"}, "notes_on_the_results": {"notes": ["The plasma frequency is 3.47 eV in the ab plane and 3.40 along c, with a root mean square of 3.45. On their own k-mesh, these sums have 0.34 states per eV and atom at the Fermi level.", "The resistivity times λ is 25.8 × 10⁻¹⁶ Ω m² in the ab plane and 25.6 along c, with a harmonic mean of 25.8."]}, "run_times": {"this_property": ["r²SCAN single point with band energies, 2 runs (8 atoms, 216 k-points): 10 s (bands at 50 k-points) and 13 s (bands at 120 k-points) on 4 vCPUs (AMD EPYC).", "r²SCAN single point with band energies, 16 runs (8 atoms, 216 k-points): from 7 s (bands at 320 k-points) to 27 s (bands at 2,223 k-points) on 16 vCPUs (AMD EPYC), summing to 4.2 min.", "BoltzTraP2, band interpolation and Boltzmann transport, 5 runs (8 atoms, 5 bands): from 4 s (50 irreducible k-points) to 23 s (1,710 irreducible k-points) on 4 vCPUs (Intel Xeon), summing to 43 s.", "BoltzTraP2, band interpolation and Boltzmann transport, 2 runs (8 atoms, 5 bands): 96 s (4,446 irreducible k-points) and 11 min (11,988 irreducible k-points) on 32 vCPUs.", "Together these used 8.1 vCPU-hours."]}}